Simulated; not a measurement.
{"formula": "Rb3La2PuS6", "space_group": "C2/m", "property": "effective masses", "method": {"name": "r²SCAN+rVV10 without spin–orbit coupling or phonons, as the bare bands' conductivity masses, averaged over each edge's carriers at 300 K", "program": "The DFT code and BoltzTraP2 26.3.1"}, "notes": ["A carrier's mass is the harmonic mean over directions.", "The distance to the next band is the least at one k-point, among the states within 0.1 eV of the edge.", "A density-of-states mass is that of one band with both spins which would hold as many carriers.", "The moments are held in their order, which a real crystal may have lost at 300 K. Another order, even of nearly the same energy, can halve or double a heavy mass.", "Values are capped at 50 mₑ. A heavier mass is only rough, and the interpolation's noise can make it far too light.", "In reality an actinide's 5f bands are much changed by spin–orbit coupling and by correlation, which are left out, so the figures for any edge that is made of them are only a rough guide.", "Coordinates of k are in the reciprocal axes of the conventional cell.", "The remaining notes are on the crystal's structure and ground state.", "A partly filled 5f shell has several states in r²SCAN, and a calculation can end in one that is up to 0.1 eV per atom above the lowest, with another gap and another ranking of the magnetic orders.", "r²SCAN puts the filled 5f levels of plutonium too high and the empty ones too low, so the real gap may be much wider than r²SCAN's.", "With spin–orbit coupling a gap in r²SCAN+rVV10 is usually too narrow, so it needn't be nearer the real one than the gap without.", "r²SCAN+rVV10 can choose the wrong magnetic order, or give one to a crystal that really has none."], "caution": "Some of these results are doubtful; see the notes after them.", "structure": {"cell": {"a": 7.35, "b": 12.78, "c": 7.981, "beta": 107.96}, "sites": [["Rb", "2a", 0, 0, 0], ["Rb", "4g", 0, 0.3326, 0], ["La", "4h", 0, 0.1666, 0.5], ["Pu", "2d", 0, 0.5, 0.5], ["S", "4i", 0.2406, 0, 0.6993], ["S", "8j", 0.2289, 0.3367, 0.699]], "relaxed_in": "r²SCAN+rVV10", "starting_structure": "a calculated one from the Alexandria database"}, "values": {"electron_mass_mₑ": 33, "electron_masses_by_direction_mₑ": {"at 3° from the normal to the bc plane": 20, "along b": 38, "at 3° from c": "over 50"}, "electron_density_of_states_mass_mₑ": 11, "effective_density_of_conduction_states_at_300_K_per_cm3": 9.1e+20, "conduction_bottom_at": "zone-boundary point k = (0, 1, 0.5)", "distance_to_the_next_conduction_band_of_its_spin_eV": 0.07, "distance_to_the_conduction_bottom_of_the_other_spin_eV": 0.52, "hole_mass_mₑ": "over 50", "hole_masses_by_direction_mₑ": {"along a": 46, "along b": "over 50", "normal to the ab plane": "over 50"}, "hole_density_of_states_mass_mₑ": 15, "effective_density_of_valence_states_at_300_K_per_cm3": 1.5e+21, "valence_top_at": "zone-boundary point k = (0, 1, 0)", "distance_to_the_next_valence_band_of_its_spin_eV": 0.0, "distance_to_the_valence_top_of_the_other_spin_eV": 1.5}, "ground_state": {"method": "r²SCAN+rVV10", "program": "dft", "energy_above_hull_meV_per_atom": 2, "magnetic_order": "ferromagnetic", "kind_of_order_is_decided_in_this_method": false}, "notes_on_the_results": {"notes": ["Electrons, whose edge lies at the zone-boundary point k = (0, 1, 0.5): 19.5 mₑ at 3° from the normal to the bc plane, 37.7 along b and 78 at 3° from c, with a harmonic mean of 33.1. Their density-of-states mass, that of one band with both spins which would hold as many carriers as all their valleys do, is 11.0 mₑ. At the edge's own wavevector, the next band of its spin lies 0.14 eV higher. Among the states within 0.1 eV of the edge, that vertical distance falls to about 0.07 eV. The other spin's edge lies about 0.52 eV higher.", "The valence band comes within 0.02 eV of its top at the zone-boundary point k = (0, 1, 0.5) too.", "Holes, whose edge lies at the zone-boundary point k = (0, 1, 0): 46.0 mₑ along a, 92 along b and 610 normal to the ab plane, with a harmonic mean of 88. Their band comes within 0.02 eV of that edge at the zone-boundary point k = (0, 1, 0.5), where the gap counts as direct. Their density-of-states mass, that of one band with both spins which would hold as many carriers as all their valleys do, is 15.2 mₑ. At the edge's own wavevector, the next band of its spin lies 0.12 eV lower. Among the states within 0.1 eV of the edge, that vertical distance falls to zero. The other spin's edge lies about 1.50 eV lower.", "HSE06 puts the conduction bottom at zone-boundary point k = (0.5, 0.5, −0.5), so the electrons' masses may differ from these.", "HSE06 puts the valence top at Γ, so the holes' masses may differ from these.", "The gap of these bands, 1.03 eV, is well under HSE06's, 2.63, so their edges may be other states than the real ones, or have other shapes.", "The remaining notes are on the crystal's structure and ground state.", "The ground state's moments on plutonium are the spins alone, without the orbital moments that spin–orbit coupling brings. The real moments on plutonium, and their order, may be quite different, or they may vanish.", "The magnetic order is undecided, since the lowest states are too close to rank with confidence. The spins lie 7.4 Å or more apart and hardly couple, so they would be paramagnetic at all but the lowest temperatures."], "on_the_method": {"known_error": "We have no test on magnets or on bands as narrow as its electrons' and holes', whose masses depend strongly on the functional, and whose real carriers often hop as small polarons."}}, "run_times": {"this_property": ["r²SCAN+rVV10 single point with band energies, 4 runs (12 atoms, 120 k-points, spin-polarised): from 65 s (bands at 137 k-points) to 2.8 min (bands at 320 k-points) on 16 vCPUs (Intel Xeon), summing to 7.1 min.", "BoltzTraP2, band interpolation and Boltzmann transport (12 atoms, 6 bands, 158 irreducible k-points): 3 s on 4 vCPUs (Intel Xeon).", "Together these used 1.9 vCPU-hours."]}}